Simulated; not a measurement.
{"formula": "KCu4Sb2", "space_group": "R-3m", "property": "optical response and colour of a metal", "method": {"name": "r²SCAN", "program": "dft", "known_error": "In our tests on 21 metals, its reflectance near 633 nm missed the measured one by 4 percentage points in the median, but by 19 to 28 in copper, TiN and AuAl₂, and in an earlier test by 38 in VN."}, "notes": ["The spectrum is that of independent particles, without local fields or spin–orbit coupling. The free electrons' damping isn't calculated, but taken as 0.1 eV. The transitions between bands are smeared by 0.1 eV, and their lifetimes, which would smooth peaks and dips, are left out.", "A reflectance is a flat surface's at normal incidence, and the colour is that of its mirror reflection in daylight. They and ε are means over polarisations. The film is free-standing and has that mean ε, and the sunlight is AM1.5G. The sphere is far smaller than the wavelength, and a value for a range is a mean over photon energy. The dip is the lowest clear local minimum from 390 to 750 nm, and its place is only rough.", "r²SCAN puts the filled d bands of Cu too high, so any transitions from them begin too low, in a true metal by some tenths of an eV.", "The lowest plasmon is taken as the first energy at which ε₁ rises through zero with an ε₂ under 2, or under 5 if that zero is sharp. The strongest peak of energy loss can lie far higher."], "values": {"unscreened_plasma_energy_of_free_electrons_eV": 4.24, "least_unscreened_plasma_energy_over_polarisations_eV": 0.31, "polarisation_of_plasmon_and_onset": "across c", "lowest_plasmon_eV": 1.42, "interband_onset_eV": null, "width_of_clear_window_above_plasmon_eV": 0.0, "reflectance_percent": {"450 nm": 44, "550 nm": 43, "633 nm": 36, "650 nm": 38}, "permittivity_at_633_nm": {"ε1": 6.2, "ε2": 7.4}, "dip_in_reflectance": {"wavelength_nm": 610, "reflectance_percent": 33}, "interband_ε2": {"0.5 eV": 5.1, "0.75 eV": 5.0, "1 eV": 5.8, "1.25 eV": 4.7, "1.5 eV": 5.2, "2 eV": 6.8, "3 eV": 11, "5 eV": 6.3}, "colour_CIELAB": {"L*": 70, "a*": -7, "b*": -3, "C*": 8}, "sunlight_absorbed_by_an_opaque_piece_percent": 54, "daylight_through_a_10_nm_film_percent": 35, "width_of_hyperbolic_range_eV": 0.94, "absorption_of_a_small_sphere_in_water_um2_per_um3": {"400 to 700 nm": 15, "700 to 1350 nm": 9.1}, "mean_interband_ε2_from_800_to_2500_nm": 5.1}, "structure": {"cell": {"a": 4.264, "c": 27.53}, "sites": [["K", "3a", 0, 0, 0], ["Cu", "6c", 0, 0, 0.1442], ["Cu", "6c", 0, 0, 0.454], ["Sb", "6c", 0, 0, 0.2411]], "relaxed_in": "r²SCAN", "starting_structure": "a calculated one from the Materials Project"}, "ground_state": {"method": "r²SCAN", "program": "dft", "energy_above_hull_meV_per_atom": 6, "magnetic_order": "none"}, "notes_on_the_results": {"notes": ["The free electrons' plasma energy is 4.24 eV (5.2 across c and 0.3 along c). The plasmon is given for light polarised across c, where the crystal conducts best. With the transitions between bands, the lowest plasmon lies at 1.42 eV, where that polarisation's ε₁ rises through zero and ε₂, with the free electrons' part, is 5.0. With such a loss a zero counts only if its width is under a fifth of its energy, and this one's width is 0.22 eV, which depends on the assumed damping. By axis, the lowest plasmons are: 1.42 eV across c and none under 8 eV (a zero at 5.08 eV is too damped) along c.", "Up to 8 eV, the mean ε₂ of the transitions between bands has local peaks of 11 at 1.7 eV and 15 at 2.4 eV. For light polarised across c, the ε₂ of the transitions between bands is already over 1 at 0.3 eV, the lowest energy that is looked at, so no onset is given. It is over 1 at the plasmon, so no clear window, in which it would stay under 1, opens there.", "At 633 nm, depending on the polarisation, it reflects 35% across c and 38% along c, a contrast of 3 points.", "Between 0.5 and 5 eV, a small sphere of it in water absorbs with its most prominent peak at 1.36 eV, where its cross-section for each volume is 19 μm² per μm³ and ε is −2.5 + 5.2i for the polarisation that absorbs most. By 5 eV that cross-section has risen further, to 73. The sphere's plasmon needs ε₁ near −3.5 and a small ε₂.", "From 0.3 eV, the lowest energy that is looked at, to 1.24 eV the crystal is hyperbolic: ε₁ is negative for one polarisation and positive for another, and in both larger in size than ε₂. The loss matters least at 0.56 eV, where ε is −75 + 21i across c and 15 + 1.8i along c. Its upper end is set by the negative ε₁, and just beyond it ε is −6.3 + 6.4i across c."]}, "run_times": {"this_property": ["r²SCAN single point with independent-particle optics (7 atoms, 400 k-points, 42 empty bands): 12 min on 4 vCPUs (AMD EPYC)."]}}